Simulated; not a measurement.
{"series": "Selective deposition: a layer of each inhibitor on bare Ta(110)", "what_changes": "the inhibitor", "about": "These values are gathered from the members' own records, and the series may have further members that aren't given here. A pair of members is compared in the methods that have both. The methods disagree on it if two put it in opposite orders, each by more than any stated margin, and it's otherwise too close to tell if one is within that margin. Signs are counted likewise. A percentage is null where the mean size is within the margin. Agreement between methods doesn't show that they're right.", "quantities": [{"quantity": "the energy of adding the first molecule, in eV", "methods_and_checks": ["Plane-wave PAW DFT on slabs in the DFT code, with no zero-point terms. Learned potentials proposed the packings, r²SCAN+rVV10 relaxed them, and any other method is a single point on those. Each energy is that of its own equation, and the full layer is by our own criterion. A lower packing may exist. This method's transition states missed our check against measurements: r²SCAN+rVV10 put 18 of 19, mostly of small molecules on silicon and metals, lower against the gas than experiments do, and was off by 0.38 eV on average (76% of their mean size, or 3.7 decades in a rate at 250 °C), and rev-vdW-DF2 by 0.30 eV (59%). A second check judged r²SCAN+rVV10's mean errors by pass marks that we fixed beforehand. Its measurements are mostly of small molecules, and its desorptions mostly of weakly bound ones, near 200 K. The 55 free-energy barriers to desorption from metals were 22% off, mostly too high, which passes, but is no better than guessing one value for all (rev-vdW-DF2 was 30% off, mostly too low, and misses). Without Au and Ag r²SCAN+rVV10's error is 32%, which would miss. The 31 on bare oxides and graphite were 18% off, which passes (rev-vdW-DF2 was 29% off, and misses). The 20 prefactors of desorption were 1.5 decades off, mostly too high, which only just passes, but is no better than guessing one value for all. The 16 free-energy barriers to a first reaction on metals were 26% off, mostly too low, which misses (rev-vdW-DF2 was 26% off, mostly too low, and misses). The 14 free-energy barriers to a layer's decomposition on metals were 51% off, mostly too high, which misses, and is no better than guessing one value for all (rev-vdW-DF2 was 50% off, and misses). The worst was four times too high, in a perfect layer that left its fragments no free site, and 3 more layers gave no value. The 10 chances that a precursor reacts at a collision were 4.2 decades off, too high in 8, which misses, and is no better than guessing one value for all (rev-vdW-DF2 was 4.0 decades off, too high in 8, and misses). About half of those references are our estimates from the dose that saturates a face, whereas the calculation is for its best site. The 12 chances that H₂ or CH₄ reacts at a collision with a metal were 1.6 decades off, too high in 12, which passes (rev-vdW-DF2 was 1.0 decades off, too high in 10, and passes). The 43 full layers' densities were 27% off, which misses. On metals the outcome was right for 42 of 43 molecules that react on heating, and 18 of 27 that leave whole, which misses. Another 5 of its slowest cases hadn't ended. No rate was checked for a precursor of Mo, Ru or Hf, on a native oxide, or for any precursor on a layer. The agreement is also counted without RPBE, for lack of a dispersion term. These are calculated steps on ideal slabs, and no forecast of whether or where a film grows, even where the methods agree. A rule that we built on such steps called 22 of 50 published cases of selective deposition rightly (44%), where always saying “no selectivity” gets 25."], "members": [{"member": "BuSH [butanethiol]", "note": "BuSH → C₄H₉S* + ½ H₂ (scission of its S–H bond), up to 5.7 per nm².", "r²SCAN+rVV10": -3.69, "rev-vdW-DF2": -3.24, "optB88-vdW": -3.21, "RPBE": -2.25}, {"member": "SiMe₃(NMe₂) [(dimethylamino)trimethylsilane]", "note": "SiMe₃(NMe₂) → SiC₅H₁₄N* + ½ H₂ (scission of one of its C–H bonds), up to 1.6 per nm². Its own record lists a doubt.", "r²SCAN+rVV10": -1.9, "rev-vdW-DF2": -1.44, "optB88-vdW": -1.39, "RPBE": 0.1}, {"member": "aniline", "note": "aniline → C₆H₆N* + ½ H₂ (scission of its N–H bond), up to 2.4 per nm².", "r²SCAN+rVV10": -4.14, "rev-vdW-DF2": -3.45, "optB88-vdW": -3.2, "RPBE": -1.72}], "agreement": {"margin": 0.03, "all methods but RPBE": {"on_each_member's_sign": {"agree": 3, "disagree": 0}, "on_each_pair's_order": {"agree": 2, "disagree": 0, "too_close_to_tell": 1}}, "all methods": {"on_each_member's_sign": {"agree": 2, "disagree": 1}, "on_each_pair's_order": {"agree": 2, "disagree": 1}}, "rev-vdW-DF2 against r²SCAN+rVV10": {"on_each_member's_sign": {"agree": 3, "disagree": 0}, "on_each_pair's_order": {"agree": 3, "disagree": 0}, "mean_difference": 0.533, "mean_absolute_difference_as_percent_of_the_mean_size": 16.4, "mean_absolute_difference_in_changes_between_members_as_percent_of_their_mean_size": 10.7}, "optB88-vdW against r²SCAN+rVV10": {"on_each_member's_sign": {"agree": 3, "disagree": 0}, "on_each_pair's_order": {"agree": 2, "disagree": 0, "too_close_to_tell": 1}, "mean_difference": 0.643, "mean_absolute_difference_as_percent_of_the_mean_size": 19.8, "mean_absolute_difference_in_changes_between_members_as_percent_of_their_mean_size": 20.5}, "RPBE against r²SCAN+rVV10": {"on_each_member's_sign": {"agree": 2, "disagree": 1}, "on_each_pair's_order": {"agree": 2, "disagree": 1}, "mean_difference": 1.95, "mean_absolute_difference_as_percent_of_the_mean_size": 60.2, "mean_absolute_difference_in_changes_between_members_as_percent_of_their_mean_size": 43.8}}}, {"quantity": "the mean energy of adding a molecule, up to the full layer, in eV", "methods_and_checks": ["Plane-wave PAW DFT on slabs in the DFT code, with no zero-point terms. Learned potentials proposed the packings, r²SCAN+rVV10 relaxed them, and any other method is a single point on those. Each energy is that of its own equation, and the full layer is by our own criterion. A lower packing may exist. This method's transition states missed our check against measurements: r²SCAN+rVV10 put 18 of 19, mostly of small molecules on silicon and metals, lower against the gas than experiments do, and was off by 0.38 eV on average (76% of their mean size, or 3.7 decades in a rate at 250 °C), and rev-vdW-DF2 by 0.30 eV (59%). A second check judged r²SCAN+rVV10's mean errors by pass marks that we fixed beforehand. Its measurements are mostly of small molecules, and its desorptions mostly of weakly bound ones, near 200 K. The 55 free-energy barriers to desorption from metals were 22% off, mostly too high, which passes, but is no better than guessing one value for all (rev-vdW-DF2 was 30% off, mostly too low, and misses). Without Au and Ag r²SCAN+rVV10's error is 32%, which would miss. The 31 on bare oxides and graphite were 18% off, which passes (rev-vdW-DF2 was 29% off, and misses). The 20 prefactors of desorption were 1.5 decades off, mostly too high, which only just passes, but is no better than guessing one value for all. The 16 free-energy barriers to a first reaction on metals were 26% off, mostly too low, which misses (rev-vdW-DF2 was 26% off, mostly too low, and misses). The 14 free-energy barriers to a layer's decomposition on metals were 51% off, mostly too high, which misses, and is no better than guessing one value for all (rev-vdW-DF2 was 50% off, and misses). The worst was four times too high, in a perfect layer that left its fragments no free site, and 3 more layers gave no value. The 10 chances that a precursor reacts at a collision were 4.2 decades off, too high in 8, which misses, and is no better than guessing one value for all (rev-vdW-DF2 was 4.0 decades off, too high in 8, and misses). About half of those references are our estimates from the dose that saturates a face, whereas the calculation is for its best site. The 12 chances that H₂ or CH₄ reacts at a collision with a metal were 1.6 decades off, too high in 12, which passes (rev-vdW-DF2 was 1.0 decades off, too high in 10, and passes). The 43 full layers' densities were 27% off, which misses. On metals the outcome was right for 42 of 43 molecules that react on heating, and 18 of 27 that leave whole, which misses. Another 5 of its slowest cases hadn't ended. No rate was checked for a precursor of Mo, Ru or Hf, on a native oxide, or for any precursor on a layer. The agreement is also counted without RPBE, for lack of a dispersion term. These are calculated steps on ideal slabs, and no forecast of whether or where a film grows, even where the methods agree. A rule that we built on such steps called 22 of 50 published cases of selective deposition rightly (44%), where always saying “no selectivity” gets 25."], "members": [{"member": "BuSH [butanethiol]", "note": "BuSH → C₄H₉S* + ½ H₂ (scission of its S–H bond), up to 5.7 per nm².", "r²SCAN+rVV10": -3.02, "rev-vdW-DF2": -2.69, "optB88-vdW": -2.77, "RPBE": -1.36}, {"member": "SiMe₃(NMe₂) [(dimethylamino)trimethylsilane]", "note": "SiMe₃(NMe₂) → SiC₅H₁₄N* + ½ H₂ (scission of one of its C–H bonds), up to 1.6 per nm². Its own record lists a doubt.", "r²SCAN+rVV10": -1.74, "rev-vdW-DF2": -1.31, "optB88-vdW": -1.29, "RPBE": 0.36}, {"member": "aniline", "note": "aniline → C₆H₆N* + ½ H₂ (scission of its N–H bond), up to 2.4 per nm².", "r²SCAN+rVV10": -3.74, "rev-vdW-DF2": -3.11, "optB88-vdW": -2.89, "RPBE": -1.18}], "agreement": {"margin": 0.03, "all methods but RPBE": {"on_each_member's_sign": {"agree": 3, "disagree": 0}, "on_each_pair's_order": {"agree": 3, "disagree": 0}}, "all methods": {"on_each_member's_sign": {"agree": 2, "disagree": 1}, "on_each_pair's_order": {"agree": 2, "disagree": 1}}, "rev-vdW-DF2 against r²SCAN+rVV10": {"on_each_member's_sign": {"agree": 3, "disagree": 0}, "on_each_pair's_order": {"agree": 3, "disagree": 0}, "mean_difference": 0.463, "mean_absolute_difference_as_percent_of_the_mean_size": 16.4, "mean_absolute_difference_in_changes_between_members_as_percent_of_their_mean_size": 15.0}, "optB88-vdW against r²SCAN+rVV10": {"on_each_member's_sign": {"agree": 3, "disagree": 0}, "on_each_pair's_order": {"agree": 3, "disagree": 0}, "mean_difference": 0.517, "mean_absolute_difference_as_percent_of_the_mean_size": 18.2, "mean_absolute_difference_in_changes_between_members_as_percent_of_their_mean_size": 30.0}, "RPBE against r²SCAN+rVV10": {"on_each_member's_sign": {"agree": 2, "disagree": 1}, "on_each_pair's_order": {"agree": 2, "disagree": 1}, "mean_difference": 2.11, "mean_absolute_difference_as_percent_of_the_mean_size": 74.4, "mean_absolute_difference_in_changes_between_members_as_percent_of_their_mean_size": 45.0}}}]}